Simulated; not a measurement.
{"what": "Modifying a surface, as before an etch: 2 N replaced by 3 O, on a rearranged form of bare β-Si₃N₄(0001)", "coverage": "8 exchanges in the cell, which is 5.3 per nm², or 8/3 for each (1×1) cell of the unreconstructed face", "series": "The coverage changes, through 1, 2, 3, 4, 6 and 8 in the cell.", "method": "Plane-wave PAW DFT in our DFT code, with a smooth cutoff centred on 570 eV, a Γ-centred 2×2 mesh, a dipole correction, and Gaussian smearing of 0.02 eV, extrapolated to zero. Slabs and gases were relaxed in r²SCAN+rVV10. RPBE, rev-vdW-DF2 and HSE06 are single points on the r²SCAN+rVV10 structures and lattice, and of those only rev-vdW-DF2 has dispersion. The cell keeps the untreated lattice, so a modified layer can be strained. Energies have no zero-point, thermal or spin–orbit terms, and none is a barrier. Each slab's energy had a search for lower electronic states, spin-polarised ones included (a lighter one in HSE06). Each gas is the lowest of a few shapes, in each functional's own lowest spin, which needn't be the measured ground state.", "starting_surface": "H₁₈N₆₀Si₄₅, over 149.9 Å². The slab was cut from the bulk crystal, with five atomic planes. Its lowest layers are held at the bulk's places, and their cut bonds are capped with H. Its top was annealed with the learned potential PET-MAD-S 1.6, and r²SCAN+rVV10 then chose among several forms. This is the cleaved face, whose threefold Si and twofold N atoms have states in the gap. The crystal's own narrow channels run straight through the slab, to its held back. All that, and any count in its name, describes the surface as it was first made. A further search with nothing added, on learned potentials and then in DFT, found a rearranged form, which is the start here. Its energy against the first, in eV a cell, is -1.51 in r²SCAN+rVV10, -1.93 in RPBE and -1.71 in rev-vdW-DF2. Back bonds broken: 3 Si–N. New ones: 9 Si–N. Pairs of tetrahedra that share an edge, which may be unusually reactive: 9, against 0 at first. Atoms other than H, N, O, S and halogens that lie over 1.2 Å from the first places that they best match: 3 Si (up to 2.2 Å). A real surface needn't have this form.", "search": "Basin hopping with short anneals, on the learned potentials PET-MAD-XS and PET-MAD-S (1.6), which have no spin, tried 16,890 structures, with the added atoms on the surface, in its bonds and beneath it. From the lowest, 200 more were tried on another learned potential. The lowest from a search that began on the surface as it was first made was a start and a candidate too. The lowest structures at a neighbouring coverage (after a further search) were also tried here, first on a learned potential. The structure shown was missed by this coverage's own search, and found by a further search from a neighbouring coverage's lowest. The surface's own atoms could move, but none was added or lost beyond the exchange, which fixes only the net composition. A structure didn't count if a molecule had come off, if two like added atoms had bonded, if one lay among the held atoms, or if it stood over 6 Å above the starting top. DFT calculated 26 of them and relaxed 8, with PET-MAD-S choosing the optimiser's steps. The lowest in this cell needn't be the real surface's form, nor one that it can reach.", "known_errors": "This surface's values haven't been checked against measurements. On elemental metals, r²SCAN+rVV10 overbound 14 measured adatoms by a mean 12% of their bonds (0.41 eV), and RPBE erred by 5%. Against nine measured enthalpies of reactions among main-group gases, the bare electronic energies were off by a mean 2% (0.16 eV) in r²SCAN+rVV10, 8% in RPBE, 5% in rev-vdW-DF2 and 2% in HSE06. Against four of tungsten's fluorides, which also lack spin–orbit coupling, r²SCAN+rVV10 overbound by a mean 7% (0.9 eV). Removal energies haven't been checked against measurements, and aren't etch rates. They can jump by several eV between coverages, with how well the hole heals. Of about 1,600 whose remaining atoms another calculation also reached, a fifth were over 10% lower with the rest in its lowest known form. RPBE's removal energies can be far below the others'. In one test each on Si, TiN and HfO₂, relaxing the slabs in RPBE at its own volume raised them by 1, 5 and 19% (up to 0.65 eV), which closed under a fifth of that difference. A second search, twice as hard and from another seed, ended over 0.05 eV a cell above or below the first in 3 of 78 plain overlayers, and in 33 of 76 rebuilt layers. Those 33 differed by a median 3% of the mean reaction energy (0.04 eV), and four by over 10%. On the same structures and one k-point, VASP differed from our DFT code by a mean 0.7% in both 173 reaction energies (0.01 eV) and 100 removal energies (0.03 eV). Lower structures can still have been missed. A rebuilt layer's shift of levels depends on the structure that its search ended in, which all the methods share. In 76 such layers a second search moved it by a mean 22% (0.24 eV) in r²SCAN+rVV10, and by up to 2 eV, with a change of sign. It moved 78 plain overlayers' shifts by a mean 4%, and seven of those by 0.05 to 0.5 eV.", "doubts": ["Some of these results are doubtful; see the notes after them."], "lowest_structure_in_r²SCAN+rVV10": "Back bonds broken in the cell, besides those of the atoms that were exchanged: 2. Added atoms that lie beneath a neighbour: 3. Atoms other than H, N, O, S and halogens that lie over 1.2 Å from the starting places that they best match: 7 Si (up to 3.5 Å). New bonds among the surface's own atoms: 2 Si–N. These changes count from the rearranged start. Of the back bonds of the surface as it was first made it breaks fewer (1), so some may only undo that rearrangement.", "reaction_energies_eV (negative is downhill)": [{"reaction": "2 N(surface) + 3 H₂O(g) → 3 O(surface) + 2 NH₃(g)", "mean_from_the_starting_surface": {"r²SCAN+rVV10": -5.5, "RPBE": -4.6, "rev-vdW-DF2": -5.0, "HSE06": -5.14}, "methods_on_its_sign": "they agree", "mean_from_6_to_8_in_the_cell": {"r²SCAN+rVV10": -4.22, "RPBE": -3.25, "rev-vdW-DF2": -3.82, "HSE06": -3.79}}, {"reaction": "2 N(surface) + 3/2 O₂(g) → 3 O(surface) + N₂(g)", "mean_from_the_starting_surface": {"r²SCAN+rVV10": -10.96, "RPBE": -10.08, "rev-vdW-DF2": -10.59, "HSE06": -10.77}, "methods_on_its_sign": "they agree"}], "the_modified_layer": {"about": "All in r²SCAN+rVV10, as means over each group. For the surface's own atoms, two numbers are the values before and after the modification. Bonds are judged by distance. A back bond joins two of the starting surface's atoms, other than H and terminal groups, and counts as broken once it's 25% longer or another atom has gone into it. ICOHP (more negative for a stronger covalent bond, and not a bond energy) and the bond order ICOBI come from our DFT code's own, still provisional projection, and compare only between bonds of the same elements. Bader's charges are left out where their basins are in doubt. Löwdin's depend on the projection, and show only trends.", "added_atoms": [{"atoms": "21 O, bonded to 2 Si", "height_over_those_Å": 0.56, "Bader_charge_e": -1.67, "Löwdin_charge_e": -0.8, "O–Si": {"length_Å": 1.636, "range_Å": [1.56, 1.68], "ICOHP_eV": -8.79, "ICOBI": 0.75}}, {"atoms": "3 O, bonded to 2 Si, with at least one of those over 0.6 Å above it", "height_over_those_Å": 0.12, "Bader_charge_e": -1.68, "Löwdin_charge_e": -0.81, "O–Si": {"length_Å": 1.655, "range_Å": [1.62, 1.7], "ICOHP_eV": -8.62, "ICOBI": 0.74}}], "lowest_and_highest_added_atom_over_the_starting_top_Å": [-3.56, 1.5], "mean_distance_to_the_nearest_like_added_atom_Å": {"O": 2.56}, "the_surface's_atoms": [{"atoms": "8 Si, bonded to 1 O of the added atoms", "rise_Å": 0.01, "Bader_charge_e": [3.21, 3.25], "change_of_Löwdin_charge_e": 0.09, "back_bonds_an_atom": {"before": 4.0, "kept": 3.0, "lost_in_the_exchange": 1.0}, "kept_back_bonds": {"to": "N", "length_Å": [1.737, 1.732], "ICOHP_eV": [-8.08, -8.2], "ICOBI": [0.781, 0.787]}}, {"atoms": "6 Si, bonded to 2 O of the added atoms", "rise_Å": 0.15, "Bader_charge_e": [3.17, 3.27], "change_of_Löwdin_charge_e": 0.19, "back_bonds_an_atom": {"before": 4.0, "kept": 2.0, "lost_in_the_exchange": 2.0}, "kept_back_bonds": {"to": "N", "length_Å": [1.763, 1.744], "ICOHP_eV": [-7.82, -7.97], "ICOBI": [0.784, 0.774]}}, {"atoms": "8 Si, bonded to 3 O of the added atoms", "rise_Å": 0.59, "Bader_charge_e": [3.09, 3.3], "change_of_Löwdin_charge_e": 0.27, "back_bonds_an_atom": {"before": 3.6, "kept": 0.8, "broken": 0.2, "lost_in_the_exchange": 2.6, "new": {"N": 0.2}}, "kept_back_bonds": {"to": "N", "length_Å": [1.793, 1.749], "ICOHP_eV": [-7.38, -7.65], "ICOBI": [0.777, 0.755]}}, {"atoms": "1 Si, bonded to 4 O of the added atoms", "rise_Å": 0.23, "Bader_charge_e": [3.08, 3.35], "change_of_Löwdin_charge_e": 0.35, "back_bonds_an_atom": {"before": 4.0, "kept": 0.0, "lost_in_the_exchange": 4.0}}], "broken_back_bonds_in_the_cell": 2}, "levels_eV": {"about": "The edges are the highest filled and lowest empty levels on the mesh, from the vacuum over the top face. The whole slab's are often states of its untreated back, so the upper half's take only levels with a third or more of their weight above about the starting slab's middle, and can jump by 1 eV or more as a level crosses that share. They are a thin slab's, which may be surface states, and aren't the bulk's ionisation energy or electron affinity.", "edges": {"r²SCAN+rVV10": {"before": {"whole_slab": [-6.38, -3.11], "upper_half": [-6.38, -3.11]}, "after": {"whole_slab": [-6.97, -2.32], "upper_half": [-7.29, -2.32]}}, "HSE06": {"before": {"whole_slab": [-6.97, -2.82], "upper_half": [-6.97, -2.82]}, "after": {"whole_slab": [-7.64, -2.46], "upper_half": [-7.98, -2.04]}}}, "rise_of_the_vacuum_level_over_the_held_atoms'_potential": {"r²SCAN+rVV10": 0.3, "RPBE": 0.28, "rev-vdW-DF2": 0.29, "HSE06": 0.36}}, "other_structures": {"others_that_r²SCAN+rVV10_relaxed_to_within_0.01_to_0.2_eV_a_cell": 0, "some_with_other_sites_or_bonds (which needn't be the next lowest)": [{"r²SCAN+rVV10_energy_above_this_one_eV_a_cell": 1.65, "added_atoms": "19 O bonded to 2 Si; 3 O bonded to 2 Si, with at least one of those over 0.6 Å above it; 1 O bonded to 1 Si; 1 O bonded to 3 Si, with at least one of those over 0.6 Å above it. Broken bonds of the surface's own: 1. New ones: 2."}]}, "structure": {"about": "Relaxed in r²SCAN+rVV10, in Cartesian Å, and without its 18 deepest atoms.", "cell": [[13.158, 0.0, 0.0], [-6.579, 11.395, 0.0], [0.0, 0.0, 27.0]], "added": ["O 4.40 11.17 10.99", "O 4.41 4.20 10.61", "O 6.66 9.43 10.24", "O 2.26 9.46 10.08", "O 6.84 2.72 10.02", "O 2.06 2.70 9.94", "O 0.27 0.52 9.91", "O 9.41 4.98 9.83", "O 8.60 0.49 9.66", "O 8.50 7.63 9.42", "O 6.16 5.16 8.85", "O 2.67 5.12 8.83", "O 1.61 7.30 8.81", "O -4.34 10.15 8.80", "O -0.11 9.55 8.76", "O -0.22 2.66 8.71", "O -2.19 6.57 8.63", "O 8.98 2.63 8.57", "O 2.11 9.26 7.42", "O 0.11 5.31 7.39", "O 11.03 1.24 7.34", "O -2.19 8.81 7.30", "O 4.36 4.98 7.14", "O 8.68 2.77 5.93"], "others": ["Si 5.70 10.75 10.02", "Si 3.22 10.76 9.87", "Si 5.64 3.76 9.59", "Si 3.24 3.73 9.49", "Si 1.03 1.73 9.10", "Si 7.75 1.75 9.04", "Si 7.68 9.00 9.04", "Si 9.35 6.36 8.94", "Si 1.39 8.88 8.83", "N 4.54 10.27 8.81", "N 4.51 2.81 8.69", "Si 9.46 4.11 8.40", "Si 2.79 6.55 7.92", "N 4.41 7.39 7.91", "N 4.43 0.01 7.74", "N -2.15 4.00 7.70", "N 1.83 1.23 7.63", "Si 4.95 9.09 7.62", "N 6.79 1.49 7.60", "N 8.70 5.42 7.59", "Si 5.50 6.03 7.59", "N 6.72 8.94 7.58", "Si -3.88 11.12 7.58", "Si 5.03 1.65 7.57", "Si -1.11 10.00 7.54", "Si -1.49 5.57 7.51", "Si -1.22 2.59 7.47", "N 2.15 3.75 6.22", "N 2.22 6.51 6.18", "N -4.38 7.66 6.17", "N 8.82 0.11 6.15", "Si 1.48 2.16 6.15", "Si 10.54 0.23 6.13", "Si 7.70 9.00 6.12", "N 6.42 6.19 6.12", "Si 8.15 6.04 6.12", "N 4.59 9.98 6.12", "Si 1.13 5.17 6.11", "Si 7.73 1.44 6.11", "N -4.39 10.38 6.09", "N -0.17 10.05 6.08", "Si -2.68 7.86 6.08", "N -0.22 2.48 6.07", "N 4.58 2.40 6.06", "Si 1.56 9.92 6.05", "N -1.96 6.30 6.03", "Si 3.85 3.96 6.02", "Si 5.06 1.59 4.65", "Si 5.06 9.19 4.65", "Si -1.52 5.39 4.65", "Si -3.91 11.18 4.65", "Si 2.67 7.38 4.65", "Si 9.25 3.59 4.65", "Si -1.15 10.02 4.65", "Si 5.43 6.22 4.65", "Si -1.15 2.42 4.65", "N 4.39 0.00 4.65", "N 4.39 7.60 4.65", "N -2.19 3.80 4.65", "N 0.20 5.20 4.65", "N 6.78 1.41 4.65", "N 6.78 9.00 4.65", "N 1.97 1.37 4.65", "N 1.97 8.97 4.65", "N 8.55 5.17 4.65", "N 4.41 4.82 4.65", "N 10.98 1.02 4.65", "N -2.17 8.62 4.65", "Si 1.52 2.21 3.20", "Si 1.52 9.80 3.20", "Si 8.10 6.01 3.20", "Si 3.91 4.01 3.20", "Si 10.49 0.21 3.20", "Si -2.67 7.81 3.20", "Si 1.15 5.18 3.20", "Si 7.73 1.38 3.20", "Si 7.73 8.98 3.20", "N 2.19 3.80 3.20", "N 8.77 0.00 3.20", "N -4.39 7.60 3.20", "N -0.20 9.99 3.20", "N 6.38 6.19 3.20", "N -0.20 2.39 3.20", "N 4.61 2.43 3.20", "N 4.61 10.02 3.20", "N -1.97 6.22 3.20", "N -4.41 10.38 3.20", "N 2.17 6.58 3.20", "N 8.75 2.78 3.20"]}, "notes_on_the_results": {"doubts": ["An added atom is bonded to a held one, so the slab is thin for this layer."]}, "run_times": ["r²SCAN+rVV10 relaxation of the starting surface in our DFT code, with other functionals' single points, 2 runs (123 atoms): 472 to 1,099 s each on 16 vCPUs (AMD EPYC, Intel Xeon).", "r²SCAN+rVV10 relaxations of a gas in our DFT code, with other functionals' single points, 4 runs (2 to 4 atoms): 56 to 800 s each on 8 vCPUs (AMD EPYC).", "relaxations with the treatment undone, on the learned potential PET-MAD-S (1.6): 179 s on 16 vCPUs (AMD EPYC 9755).", "HSE06 single points in our DFT code, from r²SCAN+rVV10's states, 2 runs (123 to 131 atoms): 32 to 34 s each on one H100.", "basin hopping on the learned potentials PET-MAD-XS and PET-MAD-S (1.6), 4 runs (131 atoms): 4,097 to 8,073 s each on 16 vCPUs (AMD EPYC, Intel Xeon).", "random changes to structures, with no calculation: 12 s on 4 vCPUs (AMD EPYC).", "relaxations with a learned potential, and not DFT, 2 runs (131 atoms): 2 to 27 s each on one shared H100.", "r²SCAN+rVV10 relaxations of a coverage's candidates in our DFT code, with other functionals' single points, 2 runs (131 atoms): 927 to 3,984 s each on 16 vCPUs (AMD EPYC 9755, Intel Xeon)."]}